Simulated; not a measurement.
{"material": "amorphous Si₀.₈Nb₀.₂O₁.₈N₀.₂ on GaN", "family": "amorphous insulators on GaN and silicon carbide", "design": {"channel": "GaN", "host": "Si", "guest": "Nb", "share": 0.2, "nitrogen": 0.1}, "what": "one periodic stack of amorphous Si₀.₈Nb₀.₂O₁.₈N₀.₂ and GaN(0001), with two interfaces", "formula": "Ga120Nb8H18N130O78Si32", "method": "Quenched from the melt with the learned potential PET-MAD, and partly relaxed in r²SCAN with the channel's inner planes held. The barriers use this stack's line-up, HSE06 edges for the channel, and dielectric-dependent PBE0 edges for the vibrating glass. The channel is two mirrored halves, whose backs are capped with hydrogen and face each other across a gap.", "check_against_measurements": {"summary": "Barriers for holes were compared with 18 photoemission values from three groups, mostly of simple oxides on GaN. A change of insulator within one group's values was 0.63 eV off, against 1.03 eV for predicting no change, but among the metal oxides alone it was hardly better than predicting no change. Barriers for electrons failed the same check (1.6 eV off, no better than no change), and oxynitrides, the interface's own dipole and the other properties are unchecked.", "properties": {"barrier for holes": {"bar": "missed, with an error in a change of 0.63 eV, where 0.5 was allowed and predicting no change gives 1.03", "least_change_taken_as_resolved": "0.65 eV"}}, "failed": {"barrier for electrons": "an error in a change of 1.63 eV, against a bar of 0.50 and 1.60 for predicting no change"}}, "known_limit": "Against 12 measured cases on GaN and SiC, ten of this method's conduction edges were within about 0.8 eV, as often high as low. MgO's was about 3 eV too low, and that of an oxide of Al and Ti 1.5 eV too high. So a change in the barrier for electrons between insulators was no better than predicting none.", "caveats": ["By our own rule, a cell is partly crystallised if its cations' strongest Bragg peak is over half a perfect crystal's. Glassy ones have 0.15 to 0.4 of it, and some lie between.", "The hybrid's gaps of these glasses can miss those of real films by about 2 eV either way. Silica's is 9.9 eV against a measured 8.9 (Afanas'ev and Stesmans, 2000), and MgO's barriers on GaN are 2.3 eV for holes and 0.1 for electrons, against a measured 1.2 and 2.8 (Supardan and colleagues, 2019)."], "against_photoemission": "This very pair wasn't compared. In the check's SiO₂ on GaN, the barrier for holes is within 0.1 eV of the median of 2 series of measurements (whose values span 1.2 eV). Nitrogen moves the valence edge, and this design may miss by another amount.", "quench_ps": 13.8, "partly_crystallised": false, "strongest_bragg_peak_of_the_cations": 0.267, "barriers_ev": {"electrons": 2.776, "holes": 0.459}, "r2scan_gap_at_one_k_point_ev": 0.104, "largest_force_left_ev_angstrom": 0.025, "structure_from_learned_potential": {"lattice_angstrom": [[9.567, 5.524, 0.0], [-9.567, 5.524, 0.0], [0.0, 0.0, 48.46]], "sites_fractional": [["Ga", 0.0028, 0.5062, 0.579], ["Ga", 0.1635, 0.8379, 0.5835], ["Ga", 0.0065, 0.0116, 0.5776], ["Ga", 0.1712, 0.3416, 0.5747], ["Ga", 0.3307, 0.6766, 0.5774], ["Ga", 0.3604, 0.1853, 0.5811], ["Ga", 0.5035, 0.5147, 0.5784], ["Ga", 0.6731, 0.8382, 0.5762], ["Ga", 0.5003, 0.0042, 0.5746], ["Ga", 0.6483, 0.3326, 0.5818], ["Ga", 0.8338, 0.6682, 0.579], ["Ga", 0.8291, 0.17, 0.5773], ["N", 0.1628, 0.676, 0.5644], ["N", 0.3317, 0.0034, 0.5677], ["N", 0.1797, 0.1728, 0.5671], ["N", 0.3359, 0.5123, 0.5651], ["N", 0.5074, 0.8407, 0.5656], ["N", 0.5023, 0.3523, 0.5631], ["N", 0.6724, 0.6748, 0.5642], ["N", 0.8385, 0.0066, 0.5647], ["N", 0.6639, 0.1743, 0.5657], ["N", 0.8272, 0.4952, 0.5681], ["N", 0.0011, 0.8404, 0.5675], ["N", 0.9982, 0.3349, 0.5657], ["Ga", 0.1656, 0.6682, 0.5252], ["Ga", 0.3307, 0.9995, 0.5259], ["Ga", 0.1694, 0.1668, 0.5256], ["Ga", 0.3353, 0.5024, 0.5248], ["Ga", 0.5007, 0.8334, 0.5246], ["Ga", 0.5005, 0.3355, 0.5245], ["Ga", 0.6673, 0.6666, 0.5246], ["Ga", 0.8342, 0.0005, 0.5245], ["Ga", 0.6669, 0.1691, 0.525], ["Ga", 0.8317, 0.4985, 0.5265], ["Ga", 0.0007, 0.8335, 0.5262], ["Ga", 0.9993, 0.3342, 0.525], ["N", 0.0, 0.5, 0.5122], ["N", 0.1667, 0.8333, 0.5122], ["N", 0.0, 0.0, 0.5122], ["N", 0.1667, 0.3333, 0.5122], ["N", 0.3333, 0.6667, 0.5122], ["N", 0.3333, 0.1667, 0.5122], ["N", 0.5, 0.5, 0.5122], ["N", 0.6667, 0.8333, 0.5122], ["N", 0.5, 0.0, 0.5122], ["N", 0.6667, 0.3333, 0.5122], ["N", 0.8333, 0.6667, 0.5122], ["N", 0.8333, 0.1667, 0.5122], ["Ga", 0.0, 0.5, 0.4718], ["Ga", 0.1667, 0.8333, 0.4718], ["Ga", 0.0, 0.0, 0.4718], ["Ga", 0.1667, 0.3333, 0.4718], ["Ga", 0.3333, 0.6667, 0.4718], ["Ga", 0.3333, 0.1667, 0.4718], ["Ga", 0.5, 0.5, 0.4718], ["Ga", 0.6667, 0.8333, 0.4718], ["Ga", 0.5, 0.0, 0.4718], ["Ga", 0.6667, 0.3333, 0.4718], ["Ga", 0.8333, 0.6667, 0.4718], ["Ga", 0.8333, 0.1667, 0.4718], ["N", 0.1667, 0.6667, 0.4586], ["N", 0.3333, 1.0, 0.4586], ["N", 0.1667, 0.1667, 0.4586], ["N", 0.3333, 0.5, 0.4586], ["N", 0.5, 0.8333, 0.4586], ["N", 0.5, 0.3333, 0.4586], ["N", 0.6667, 0.6667, 0.4586], ["N", 0.8333, 1.0, 0.4586], ["N", 0.6667, 0.1667, 0.4586], ["N", 0.8333, 0.5, 0.4586], ["N", 0.0, 0.8333, 0.4586], ["N", 1.0, 0.3333, 0.4586], ["Ga", 0.1667, 0.6667, 0.4182], ["Ga", 0.3333, 1.0, 0.4182], ["Ga", 0.1667, 0.1667, 0.4182], ["Ga", 0.3333, 0.5, 0.4182], ["Ga", 0.5, 0.8333, 0.4182], ["Ga", 0.5, 0.3333, 0.4182], ["Ga", 0.6667, 0.6667, 0.4182], ["Ga", 0.8333, 1.0, 0.4182], ["Ga", 0.6667, 0.1667, 0.4182], ["Ga", 0.8333, 0.5, 0.4182], ["Ga", 0.0, 0.8333, 0.4182], ["Ga", 1.0, 0.3333, 0.4182], ["N", 0.0, 0.5, 0.405], ["N", 0.1667, 0.8333, 0.405], ["N", 0.0, 0.0, 0.405], ["N", 0.1667, 0.3333, 0.405], ["N", 0.3333, 0.6667, 0.405], ["N", 0.3333, 0.1667, 0.405], ["N", 0.5, 0.5, 0.405], ["N", 0.6667, 0.8333, 0.405], ["N", 0.5, 0.0, 0.405], ["N", 0.6667, 0.3333, 0.405], ["N", 0.8333, 0.6667, 0.405], ["N", 0.8333, 0.1667, 0.405], ["Ga", 0.0, 0.5, 0.3646], ["Ga", 0.1667, 0.8333, 0.3646], ["Ga", 0.0, 0.0, 0.3646], ["Ga", 0.1667, 0.3333, 0.3646], ["Ga", 0.3333, 0.6667, 0.3646], ["Ga", 0.3333, 0.1667, 0.3646], ["Ga", 0.5, 0.5, 0.3646], ["Ga", 0.6667, 0.8333, 0.3646], ["Ga", 0.5, 0.0, 0.3646], ["Ga", 0.6667, 0.3333, 0.3646], ["Ga", 0.8333, 0.6667, 0.3646], ["Ga", 0.8333, 0.1667, 0.3646], ["N", 0.1667, 0.6667, 0.3514], ["N", 0.3333, 1.0, 0.3514], ["N", 0.1667, 0.1667, 0.3514], ["N", 0.3333, 0.5, 0.3514], ["N", 0.5, 0.8333, 0.3514], ["N", 0.5, 0.3333, 0.3514], ["N", 0.6667, 0.6667, 0.3514], ["N", 0.8333, 1.0, 0.3514], ["N", 0.6667, 0.1667, 0.3514], ["N", 0.8333, 0.5, 0.3514], ["N", 0.0, 0.8333, 0.3514], ["N", 1.0, 0.3333, 0.3514], ["H", 0.3333, 1.0, 0.3304], ["H", 0.1667, 0.1667, 0.3304], ["H", 0.3333, 0.5, 0.3304], ["H", 0.5, 0.8333, 0.3304], ["H", 0.6667, 0.6667, 0.3304], ["H", 0.6667, 0.1667, 0.3304], ["H", 0.8333, 0.5, 0.3304], ["H", 0.0, 0.8333, 0.3304], ["H", 1.0, 0.3333, 0.3304], ["Ga", 0.0, 0.5024, 0.0003], ["Ga", 0.1625, 0.832, 0.9994], ["Ga", 0.0062, 0.0092, 0.0002], ["Ga", 0.1665, 0.3365, 0.9998], ["Ga", 0.3316, 0.6658, 0.9993], ["Ga", 0.3332, 0.1706, 0.0032], ["Ga", 0.5026, 0.5011, 0.0033], ["Ga", 0.6642, 0.8326, 0.9999], ["Ga", 0.4976, 0.0019, 0.0001], ["Ga", 0.6687, 0.3333, 0.001], ["Ga", 0.8364, 0.6726, 0.0029], ["Ga", 0.8365, 0.1668, 0.9989], ["N", 0.1671, 0.669, 0.0131], ["N", 0.3298, 0.0006, 0.0127], ["N", 0.1687, 0.1728, 0.0148], ["N", 0.3354, 0.501, 0.013], ["N", 0.4979, 0.8345, 0.0124], ["N", 0.5022, 0.3347, 0.0147], ["N", 0.667, 0.6682, 0.0144], ["N", 0.833, 0.9979, 0.0126], ["N", 0.6682, 0.1655, 0.0126], ["N", 0.8316, 0.5027, 0.0135], ["N", 0.0013, 0.8388, 0.0142], ["N", 1.0, 0.3348, 0.013], ["Ga", 0.1667, 0.667, 0.0534], ["Ga", 0.3325, 0.9993, 0.0536], ["Ga", 0.1663, 0.1674, 0.0544], ["Ga", 0.3328, 0.4998, 0.0537], ["Ga", 0.4996, 0.8331, 0.0532], ["Ga", 0.5007, 0.3335, 0.0547], ["Ga", 0.6671, 0.6675, 0.0545], ["Ga", 0.8335, 0.9997, 0.0532], ["Ga", 0.6674, 0.1661, 0.0533], ["Ga", 0.8333, 0.5002, 0.0539], ["Ga", 0.001, 0.8348, 0.054], ["Ga", 0.9999, 0.3332, 0.0533], ["N", 0.0, 0.5, 0.0668], ["N", 0.1667, 0.8333, 0.0668], ["N", 0.0, 0.0, 0.0668], ["N", 0.1667, 0.3333, 0.0668], ["N", 0.3333, 0.6667, 0.0668], ["N", 0.3333, 0.1667, 0.0668], ["N", 0.5, 0.5, 0.0668], ["N", 0.6667, 0.8333, 0.0668], ["N", 0.5, 0.0, 0.0668], ["N", 0.6667, 0.3333, 0.0668], ["N", 0.8333, 0.6667, 0.0668], ["N", 0.8333, 0.1667, 0.0668], ["Ga", 0.0, 0.5, 0.1072], ["Ga", 0.1667, 0.8333, 0.1072], ["Ga", 0.0, 0.0, 0.1072], ["Ga", 0.1667, 0.3333, 0.1072], ["Ga", 0.3333, 0.6667, 0.1072], ["Ga", 0.3333, 0.1667, 0.1072], ["Ga", 0.5, 0.5, 0.1072], ["Ga", 0.6667, 0.8333, 0.1072], ["Ga", 0.5, 0.0, 0.1072], ["Ga", 0.6667, 0.3333, 0.1072], ["Ga", 0.8333, 0.6667, 0.1072], ["Ga", 0.8333, 0.1667, 0.1072], ["N", 0.1667, 0.6667, 0.1204], ["N", 0.3333, 1.0, 0.1204], ["N", 0.1667, 0.1667, 0.1204], ["N", 0.3333, 0.5, 0.1204], ["N", 0.5, 0.8333, 0.1204], ["N", 0.5, 0.3333, 0.1204], ["N", 0.6667, 0.6667, 0.1204], ["N", 0.8333, 1.0, 0.1204], ["N", 0.6667, 0.1667, 0.1204], ["N", 0.8333, 0.5, 0.1204], ["N", 0.0, 0.8333, 0.1204], ["N", 1.0, 0.3333, 0.1204], ["Ga", 0.1667, 0.6667, 0.1608], ["Ga", 0.3333, 1.0, 0.1608], ["Ga", 0.1667, 0.1667, 0.1608], ["Ga", 0.3333, 0.5, 0.1608], ["Ga", 0.5, 0.8333, 0.1608], ["Ga", 0.5, 0.3333, 0.1608], ["Ga", 0.6667, 0.6667, 0.1608], ["Ga", 0.8333, 1.0, 0.1608], ["Ga", 0.6667, 0.1667, 0.1608], ["Ga", 0.8333, 0.5, 0.1608], ["Ga", 0.0, 0.8333, 0.1608], ["Ga", 1.0, 0.3333, 0.1608], ["N", 0.0, 0.5, 0.174], ["N", 0.1667, 0.8333, 0.174], ["N", 0.0, 0.0, 0.174], ["N", 0.1667, 0.3333, 0.174], ["N", 0.3333, 0.6667, 0.174], ["N", 0.3333, 0.1667, 0.174], ["N", 0.5, 0.5, 0.174], ["N", 0.6667, 0.8333, 0.174], ["N", 0.5, 0.0, 0.174], ["N", 0.6667, 0.3333, 0.174], ["N", 0.8333, 0.6667, 0.174], ["N", 0.8333, 0.1667, 0.174], ["Ga", 0.0, 0.5, 0.2144], ["Ga", 0.1667, 0.8333, 0.2144], ["Ga", 0.0, 0.0, 0.2144], ["Ga", 0.1667, 0.3333, 0.2144], ["Ga", 0.3333, 0.6667, 0.2144], ["Ga", 0.3333, 0.1667, 0.2144], ["Ga", 0.5, 0.5, 0.2144], ["Ga", 0.6667, 0.8333, 0.2144], ["Ga", 0.5, 0.0, 0.2144], ["Ga", 0.6667, 0.3333, 0.2144], ["Ga", 0.8333, 0.6667, 0.2144], ["Ga", 0.8333, 0.1667, 0.2144], ["N", 0.1667, 0.6667, 0.2276], ["N", 0.3333, 1.0, 0.2276], ["N", 0.1667, 0.1667, 0.2276], ["N", 0.3333, 0.5, 0.2276], ["N", 0.5, 0.8333, 0.2276], ["N", 0.5, 0.3333, 0.2276], ["N", 0.6667, 0.6667, 0.2276], ["N", 0.8333, 1.0, 0.2276], ["N", 0.6667, 0.1667, 0.2276], ["N", 0.8333, 0.5, 0.2276], ["N", 0.0, 0.8333, 0.2276], ["N", 1.0, 0.3333, 0.2276], ["H", 0.3333, 1.0, 0.2486], ["H", 0.1667, 0.1667, 0.2486], ["H", 0.3333, 0.5, 0.2486], ["H", 0.5, 0.8333, 0.2486], ["H", 0.6667, 0.6667, 0.2486], ["H", 0.6667, 0.1667, 0.2486], ["H", 0.8333, 0.5, 0.2486], ["H", 0.0, 0.8333, 0.2486], ["H", 1.0, 0.3333, 0.2486], ["O", 0.0615, 0.7292, 0.8209], ["O", 0.806, 0.9845, 0.8513], ["O", 0.1101, 0.8064, 0.9624], ["Si", 0.3781, 0.0365, 0.8666], ["O", 0.3117, 0.2437, 0.6463], ["O", 0.8715, 0.7465, 0.785], ["O", 0.0537, 0.1506, 0.7849], ["O", 0.4566, 0.1395, 0.6645], ["O", 0.7484, 0.1206, 0.8024], ["O", 0.1214, 0.9558, 0.7939], ["N", 0.9479, 0.3382, 0.7713], ["O", 0.2995, 0.6223, 0.9632], ["Si", 0.4411, 0.9544, 0.7357], ["O", 0.5848, 0.4047, 0.6606], ["O", 0.458, 0.9894, 0.9625], ["O", 0.5298, 0.5707, 0.6152], ["O", 0.0527, 0.6456, 0.7711], ["N", 0.0612, 0.0244, 0.9617], ["Si", 0.157, 0.1517, 0.7167], ["O", 0.9596, 0.4888, 0.9645], ["O", 0.007, 0.6827, 0.6666], ["Si", 0.1493, 0.0855, 0.7747], ["O", 0.8057, 0.6591, 0.6164], ["O", 0.923, 0.8558, 0.8334], ["O", 0.3156, 0.1377, 0.8744], ["O", 0.5669, 0.9201, 0.7299], ["O", 0.432, 0.0293, 0.8985], ["Si", 0.6692, 0.6692, 0.9503], ["Si", 0.7294, 0.9537, 0.7333], ["Si", 0.4765, 0.2215, 0.7702], ["O", 0.3885, 0.4925, 0.7453], ["O", 0.1047, 0.0422, 0.742], ["O", 0.2501, 0.8821, 0.8593], ["O", 0.3282, 0.7375, 0.6119], ["Si", 0.8964, 0.9598, 0.6816], ["Si", 0.5099, 0.3338, 0.951], ["N", 0.8835, 0.5605, 0.9167], ["Nb", 0.14, 0.2296, 0.6415], ["O", 0.9437, 0.8737, 0.6605], ["O", 0.8439, 0.1367, 0.9623], ["Nb", 0.9917, 0.4857, 0.7956], ["O", 0.6801, 0.7112, 0.8647], ["O", 0.427, 0.398, 0.8776], ["Si", 0.069, 0.8348, 0.6534], ["O", 0.3159, 0.1888, 0.7748], ["Si", 0.1818, 0.1866, 0.9495], ["O", 0.5585, 0.245, 0.7984], ["O", 0.1541, 0.5087, 0.8147], ["Si", 0.3363, 0.0594, 0.6874], ["O", 0.3047, 0.8186, 0.7486], ["Si", 0.1544, 0.6774, 0.7453], ["O", 0.1203, 0.5306, 0.9211], ["O", 0.5577, 0.5016, 0.962], ["Si", 0.7359, 0.7681, 0.7803], ["Si", 0.9929, 0.8189, 0.8078], ["O", 0.1021, 0.3427, 0.6629], ["Si", 0.9598, 0.4738, 0.9319], ["O", 0.622, 0.3022, 0.9641], ["Si", 0.2512, 0.4634, 0.7292], ["O", 0.3476, 0.2282, 0.964], ["N", 0.0772, 0.3265, 0.8573], ["Si", 0.1104, 0.735, 0.853], ["O", 0.6793, 0.6638, 0.6628], ["O", 0.1611, 0.2932, 0.7265], ["O", 0.1878, 0.3421, 0.6127], ["Nb", 0.4836, 0.9552, 0.9267], ["O", 0.0531, 0.529, 0.6151], ["O", 0.6223, 0.7718, 0.9633], ["Si", 0.3582, 0.2592, 0.8967], ["Si", 0.5388, 0.502, 0.7423], ["O", 0.7779, 0.1088, 0.6133], ["Nb", 0.8551, 0.6824, 0.899], ["O", 0.0011, 0.4688, 0.6902], ["O", 0.8546, 0.3125, 0.9236], ["O", 0.7869, 0.8972, 0.7068], ["O", 0.2722, 0.5198, 0.6975], ["O", 0.7979, 0.5386, 0.6961], ["Si", 0.4762, 0.2639, 0.6442], ["O", 0.637, 0.632, 0.7616], ["O", 0.3669, 0.7697, 0.9181], ["Si", 0.2824, 0.6078, 0.9307], ["O", 0.9759, 0.8497, 0.9184], ["Si", 0.9635, 0.5925, 0.6944], ["N", 0.1362, 0.8102, 0.623], ["O", 0.8296, 0.0262, 0.6603], ["N", 0.7809, 0.2317, 0.8596], ["O", 0.3897, 0.9775, 0.706], ["O", 0.9775, 0.7211, 0.8698], ["Si", 0.8223, 0.0076, 0.6276], ["Nb", 0.884, 0.1485, 0.7742], ["Si", 0.6597, 0.5331, 0.6826], ["O", 0.6727, 0.6561, 0.9175], ["O", 0.7167, 0.8414, 0.618], ["O", 0.5019, 0.0991, 0.8451], ["O", 0.3023, 0.168, 0.7046], ["Nb", 0.6879, 0.2228, 0.8247], ["O", 0.378, 0.5532, 0.9155], ["Nb", 0.9071, 0.1749, 0.8678], ["O", 0.1266, 0.6035, 0.8611], ["Si", 0.1751, 0.4963, 0.8478], ["O", 0.9254, 0.1375, 0.9074], ["O", 0.6721, 0.0328, 0.9216], ["Si", 0.6791, 0.6721, 0.6292], ["Si", 0.7675, 0.832, 0.8403], ["O", 0.1609, 0.3082, 0.9624], ["O", 0.4897, 0.304, 0.9186], ["O", 0.2127, 0.6312, 0.6574], ["Si", 0.0077, 0.8587, 0.951], ["O", 0.0655, 0.6869, 0.7191], ["N", 0.8281, 0.4119, 0.8167], ["Si", 0.8327, 0.1594, 0.9302], ["O", 0.0484, 0.0939, 0.6902], ["O", 0.8362, 0.7296, 0.9635], ["Nb", 0.4774, 0.586, 0.8802], ["O", 0.2234, 0.2099, 0.917], ["O", 0.5711, 0.5277, 0.7092], ["Si", 0.1777, 0.6755, 0.6276], ["O", 0.6783, 0.7718, 0.8117], ["N", 0.3516, 0.5798, 0.8569], ["O", 0.1826, 0.5458, 0.7435], ["N", 0.7682, 0.9152, 0.7642], ["O", 0.4816, 0.093, 0.7538], ["O", 0.99, 0.0601, 0.6181], ["N", 0.5043, 0.243, 0.6108], ["Si", 0.1475, 0.4964, 0.6769], ["O", 0.8282, 0.1246, 0.7353], ["O", 0.1944, 0.953, 0.6717], ["O", 0.5426, 0.3626, 0.7509]]}, "structure_after_r2scan": {"lattice_angstrom": [[9.567, 5.524, 0.0], [-9.567, 5.524, 0.0], [0.0, 0.0, 48.46]], "sites_fractional": [["Ga", 0.0018, 0.4992, 0.579], ["Ga", 0.161, 0.8282, 0.5838], ["Ga", 0.0053, 0.0052, 0.5775], ["Ga", 0.1699, 0.3356, 0.5759], ["Ga", 0.3308, 0.6718, 0.5775], ["Ga", 0.3575, 0.1783, 0.5809], ["Ga", 0.5017, 0.5084, 0.5787], ["Ga", 0.6711, 0.8325, 0.5769], ["Ga", 0.4995, 0.0023, 0.5765], ["Ga", 0.6473, 0.3262, 0.5819], ["Ga", 0.8323, 0.6626, 0.5791], ["Ga", 0.8281, 0.1623, 0.578], ["N", 0.1624, 0.6699, 0.5644], ["N", 0.3293, 0.9966, 0.5676], ["N", 0.1776, 0.1672, 0.5665], ["N", 0.3341, 0.5062, 0.5654], ["N", 0.5067, 0.8383, 0.566], ["N", 0.5013, 0.3467, 0.5634], ["N", 0.6702, 0.6697, 0.5643], ["N", 0.8366, 0.9997, 0.5647], ["N", 0.6648, 0.1693, 0.5659], ["N", 0.8273, 0.4909, 0.5679], ["N", 1.0, 0.8343, 0.5674], ["N", 0.9971, 0.3279, 0.5659], ["Ga", 0.1655, 0.6677, 0.5253], ["Ga", 0.3307, 0.9986, 0.5262], ["Ga", 0.1692, 0.1663, 0.5256], ["Ga", 0.3346, 0.5014, 0.5251], ["Ga", 0.501, 0.8338, 0.525], ["Ga", 0.5004, 0.3352, 0.5247], ["Ga", 0.6671, 0.6663, 0.5248], ["Ga", 0.8338, 0.9998, 0.5247], ["Ga", 0.6667, 0.1683, 0.5253], ["Ga", 0.8317, 0.4977, 0.5266], ["Ga", 0.0006, 0.8328, 0.5263], ["Ga", 0.9993, 0.3332, 0.5253], ["N", 0.0, 0.5, 0.5122], ["N", 0.1667, 0.8333, 0.5122], ["N", 0.0, 0.0, 0.5122], ["N", 0.1667, 0.3333, 0.5122], ["N", 0.3333, 0.6667, 0.5122], ["N", 0.3333, 0.1667, 0.5122], ["N", 0.5, 0.5, 0.5122], ["N", 0.6667, 0.8333, 0.5122], ["N", 0.5, 0.0, 0.5122], ["N", 0.6667, 0.3333, 0.5122], ["N", 0.8333, 0.6667, 0.5122], ["N", 0.8333, 0.1667, 0.5122], ["Ga", 0.0, 0.5, 0.4718], ["Ga", 0.1667, 0.8333, 0.4718], ["Ga", 0.0, 0.0, 0.4718], ["Ga", 0.1667, 0.3333, 0.4718], ["Ga", 0.3333, 0.6667, 0.4718], ["Ga", 0.3333, 0.1667, 0.4718], ["Ga", 0.5, 0.5, 0.4718], ["Ga", 0.6667, 0.8333, 0.4718], ["Ga", 0.5, 0.0, 0.4718], ["Ga", 0.6667, 0.3333, 0.4718], ["Ga", 0.8333, 0.6667, 0.4718], ["Ga", 0.8333, 0.1667, 0.4718], ["N", 0.1667, 0.6667, 0.4586], ["N", 0.3333, 1.0, 0.4586], ["N", 0.1667, 0.1667, 0.4586], ["N", 0.3333, 0.5, 0.4586], ["N", 0.5, 0.8333, 0.4586], ["N", 0.5, 0.3333, 0.4586], ["N", 0.6667, 0.6667, 0.4586], ["N", 0.8333, 1.0, 0.4586], ["N", 0.6667, 0.1667, 0.4586], ["N", 0.8333, 0.5, 0.4586], ["N", 0.0, 0.8333, 0.4586], ["N", 1.0, 0.3333, 0.4586], ["Ga", 0.1667, 0.6667, 0.4182], ["Ga", 0.3333, 1.0, 0.4182], ["Ga", 0.1667, 0.1667, 0.4182], ["Ga", 0.3333, 0.5, 0.4182], ["Ga", 0.5, 0.8333, 0.4182], ["Ga", 0.5, 0.3333, 0.4182], ["Ga", 0.6667, 0.6667, 0.4182], ["Ga", 0.8333, 1.0, 0.4182], ["Ga", 0.6667, 0.1667, 0.4182], ["Ga", 0.8333, 0.5, 0.4182], ["Ga", 0.0, 0.8333, 0.4182], ["Ga", 1.0, 0.3333, 0.4182], ["N", 0.0, 0.5, 0.405], ["N", 0.1667, 0.8333, 0.405], ["N", 0.0, 0.0, 0.405], ["N", 0.1667, 0.3333, 0.405], ["N", 0.3333, 0.6667, 0.405], ["N", 0.3333, 0.1667, 0.405], ["N", 0.5, 0.5, 0.405], ["N", 0.6667, 0.8333, 0.405], ["N", 0.5, 0.0, 0.405], ["N", 0.6667, 0.3333, 0.405], ["N", 0.8333, 0.6667, 0.405], ["N", 0.8333, 0.1667, 0.405], ["Ga", 0.0, 0.5, 0.3646], ["Ga", 0.1667, 0.8333, 0.3646], ["Ga", 0.0, 0.0, 0.3646], ["Ga", 0.1667, 0.3333, 0.3646], ["Ga", 0.3333, 0.6667, 0.3646], ["Ga", 0.3333, 0.1667, 0.3646], ["Ga", 0.5, 0.5, 0.3646], ["Ga", 0.6667, 0.8333, 0.3646], ["Ga", 0.5, 0.0, 0.3646], ["Ga", 0.6667, 0.3333, 0.3646], ["Ga", 0.8333, 0.6667, 0.3646], ["Ga", 0.8333, 0.1667, 0.3646], ["N", 0.1667, 0.6667, 0.3514], ["N", 0.3333, 1.0, 0.3514], ["N", 0.1667, 0.1667, 0.3514], ["N", 0.3333, 0.5, 0.3514], ["N", 0.5, 0.8333, 0.3514], ["N", 0.5, 0.3333, 0.3514], ["N", 0.6667, 0.6667, 0.3514], ["N", 0.8333, 1.0, 0.3514], ["N", 0.6667, 0.1667, 0.3514], ["N", 0.8333, 0.5, 0.3514], ["N", 0.0, 0.8333, 0.3514], ["N", 1.0, 0.3333, 0.3514], ["H", 0.3333, 1.0, 0.3304], ["H", 0.1667, 0.1667, 0.3304], ["H", 0.3333, 0.5, 0.3304], ["H", 0.5, 0.8333, 0.3304], ["H", 0.6667, 0.6667, 0.3304], ["H", 0.6667, 0.1667, 0.3304], ["H", 0.8333, 0.5, 0.3304], ["H", 0.0, 0.8333, 0.3304], ["H", 1.0, 0.3333, 0.3304], ["Ga", 0.9994, 0.4997, 0.999], ["Ga", 0.1622, 0.8295, 0.9991], ["Ga", 0.0056, 0.0053, 0.9999], ["Ga", 0.166, 0.3336, 0.9993], ["Ga", 0.3312, 0.6624, 0.9986], ["Ga", 0.3325, 0.1688, 0.003], ["Ga", 0.5026, 0.4988, 0.0027], ["Ga", 0.6642, 0.8302, 0.9994], ["Ga", 0.4977, 1.0, 0.9995], ["Ga", 0.669, 0.3313, 0.0006], ["Ga", 0.8361, 0.6703, 0.0027], ["Ga", 0.8362, 0.1643, 0.9985], ["N", 0.1667, 0.6659, 0.0126], ["N", 0.3299, 0.9988, 0.0125], ["N", 0.1678, 0.17, 0.0148], ["N", 0.3351, 0.498, 0.0129], ["N", 0.4977, 0.832, 0.0121], ["N", 0.502, 0.333, 0.0147], ["N", 0.6667, 0.6657, 0.0143], ["N", 0.8329, 0.9954, 0.0126], ["N", 0.6682, 0.1635, 0.0125], ["N", 0.8321, 0.5009, 0.0133], ["N", 0.001, 0.8359, 0.0143], ["N", 1.0, 0.333, 0.0127], ["Ga", 0.1665, 0.6665, 0.0529], ["Ga", 0.3325, 0.999, 0.0533], ["Ga", 0.1661, 0.1672, 0.0542], ["Ga", 0.3327, 0.4994, 0.0534], ["Ga", 0.4994, 0.8328, 0.0528], ["Ga", 0.5006, 0.3335, 0.0544], ["Ga", 0.6669, 0.6671, 0.0542], ["Ga", 0.8334, 0.9993, 0.0529], ["Ga", 0.6673, 0.1658, 0.0531], ["Ga", 0.8334, 0.5, 0.0536], ["Ga", 0.0008, 0.8345, 0.0539], ["Ga", 0.9999, 0.3331, 0.0529], ["N", 0.0, 0.5, 0.0668], ["N", 0.1667, 0.8333, 0.0668], ["N", 0.0, 0.0, 0.0668], ["N", 0.1667, 0.3333, 0.0668], ["N", 0.3333, 0.6667, 0.0668], ["N", 0.3333, 0.1667, 0.0668], ["N", 0.5, 0.5, 0.0668], ["N", 0.6667, 0.8333, 0.0668], ["N", 0.5, 0.0, 0.0668], ["N", 0.6667, 0.3333, 0.0668], ["N", 0.8333, 0.6667, 0.0668], ["N", 0.8333, 0.1667, 0.0668], ["Ga", 0.0, 0.5, 0.1072], ["Ga", 0.1667, 0.8333, 0.1072], ["Ga", 0.0, 0.0, 0.1072], ["Ga", 0.1667, 0.3333, 0.1072], ["Ga", 0.3333, 0.6667, 0.1072], ["Ga", 0.3333, 0.1667, 0.1072], ["Ga", 0.5, 0.5, 0.1072], ["Ga", 0.6667, 0.8333, 0.1072], ["Ga", 0.5, 0.0, 0.1072], ["Ga", 0.6667, 0.3333, 0.1072], ["Ga", 0.8333, 0.6667, 0.1072], ["Ga", 0.8333, 0.1667, 0.1072], ["N", 0.1667, 0.6667, 0.1204], ["N", 0.3333, 1.0, 0.1204], ["N", 0.1667, 0.1667, 0.1204], ["N", 0.3333, 0.5, 0.1204], ["N", 0.5, 0.8333, 0.1204], ["N", 0.5, 0.3333, 0.1204], ["N", 0.6667, 0.6667, 0.1204], ["N", 0.8333, 1.0, 0.1204], ["N", 0.6667, 0.1667, 0.1204], ["N", 0.8333, 0.5, 0.1204], ["N", 0.0, 0.8333, 0.1204], ["N", 1.0, 0.3333, 0.1204], ["Ga", 0.1667, 0.6667, 0.1608], ["Ga", 0.3333, 1.0, 0.1608], ["Ga", 0.1667, 0.1667, 0.1608], ["Ga", 0.3333, 0.5, 0.1608], ["Ga", 0.5, 0.8333, 0.1608], ["Ga", 0.5, 0.3333, 0.1608], ["Ga", 0.6667, 0.6667, 0.1608], ["Ga", 0.8333, 1.0, 0.1608], ["Ga", 0.6667, 0.1667, 0.1608], ["Ga", 0.8333, 0.5, 0.1608], ["Ga", 0.0, 0.8333, 0.1608], ["Ga", 1.0, 0.3333, 0.1608], ["N", 0.0, 0.5, 0.174], ["N", 0.1667, 0.8333, 0.174], ["N", 0.0, 0.0, 0.174], ["N", 0.1667, 0.3333, 0.174], ["N", 0.3333, 0.6667, 0.174], ["N", 0.3333, 0.1667, 0.174], ["N", 0.5, 0.5, 0.174], ["N", 0.6667, 0.8333, 0.174], ["N", 0.5, 0.0, 0.174], ["N", 0.6667, 0.3333, 0.174], ["N", 0.8333, 0.6667, 0.174], ["N", 0.8333, 0.1667, 0.174], ["Ga", 0.0, 0.5, 0.2144], ["Ga", 0.1667, 0.8333, 0.2144], ["Ga", 0.0, 0.0, 0.2144], ["Ga", 0.1667, 0.3333, 0.2144], ["Ga", 0.3333, 0.6667, 0.2144], ["Ga", 0.3333, 0.1667, 0.2144], ["Ga", 0.5, 0.5, 0.2144], ["Ga", 0.6667, 0.8333, 0.2144], ["Ga", 0.5, 0.0, 0.2144], ["Ga", 0.6667, 0.3333, 0.2144], ["Ga", 0.8333, 0.6667, 0.2144], ["Ga", 0.8333, 0.1667, 0.2144], ["N", 0.1667, 0.6667, 0.2276], ["N", 0.3333, 1.0, 0.2276], ["N", 0.1667, 0.1667, 0.2276], ["N", 0.3333, 0.5, 0.2276], ["N", 0.5, 0.8333, 0.2276], ["N", 0.5, 0.3333, 0.2276], ["N", 0.6667, 0.6667, 0.2276], ["N", 0.8333, 1.0, 0.2276], ["N", 0.6667, 0.1667, 0.2276], ["N", 0.8333, 0.5, 0.2276], ["N", 0.0, 0.8333, 0.2276], ["N", 1.0, 0.3333, 0.2276], ["H", 0.3333, 1.0, 0.2486], ["H", 0.1667, 0.1667, 0.2486], ["H", 0.3333, 0.5, 0.2486], ["H", 0.5, 0.8333, 0.2486], ["H", 0.6667, 0.6667, 0.2486], ["H", 0.6667, 0.1667, 0.2486], ["H", 0.8333, 0.5, 0.2486], ["H", 0.0, 0.8333, 0.2486], ["H", 1.0, 0.3333, 0.2486], ["O", 0.071, 0.6978, 0.8219], ["O", 0.826, 0.9535, 0.8536], ["O", 0.1071, 0.7978, 0.9626], ["Si", 0.3882, 0.0293, 0.8662], ["O", 0.3079, 0.2163, 0.6466], ["O", 0.874, 0.7057, 0.7852], ["O", 0.0529, 0.101, 0.7867], ["O", 0.4561, 0.1105, 0.6628], ["O", 0.7515, 0.0794, 0.8044], ["O", 0.1303, 0.9099, 0.7904], ["N", 0.971, 0.3048, 0.7744], ["O", 0.2967, 0.6087, 0.9631], ["Si", 0.4405, 0.9195, 0.7342], ["O", 0.5782, 0.3791, 0.6609], ["O", 0.4597, 0.9827, 0.962], ["O", 0.5269, 0.5556, 0.6156], ["O", 0.0564, 0.6108, 0.7722], ["N", 0.0601, 0.0157, 0.9619], ["Si", 0.1672, 0.1261, 0.7163], ["O", 0.9489, 0.4756, 0.9638], ["O", 0.0064, 0.6598, 0.6669], ["Si", 0.1547, 0.0481, 0.7745], ["O", 0.8018, 0.6446, 0.6161], ["O", 0.9414, 0.832, 0.8316], ["O", 0.3096, 0.1146, 0.8755], ["O", 0.5689, 0.8883, 0.7299], ["O", 0.4431, 0.0219, 0.898], ["Si", 0.6706, 0.6642, 0.9496], ["Si", 0.7322, 0.9247, 0.7345], ["Si", 0.48, 0.1871, 0.7692], ["O", 0.3907, 0.4691, 0.7455], ["O", 0.1134, 0.016, 0.7412], ["O", 0.2739, 0.8724, 0.8567], ["O", 0.3287, 0.7235, 0.6124], ["Si", 0.9022, 0.942, 0.6818], ["Si", 0.5073, 0.3276, 0.9507], ["N", 0.8772, 0.5459, 0.9152], ["Nb", 0.1376, 0.2052, 0.6422], ["O", 0.943, 0.8528, 0.66], ["O", 0.84, 0.1255, 0.9626], ["Nb", 0.0028, 0.4537, 0.7975], ["O", 0.707, 0.6806, 0.8651], ["O", 0.4188, 0.3777, 0.8771], ["Si", 0.0664, 0.8116, 0.6537], ["O", 0.3209, 0.1545, 0.7762], ["Si", 0.1779, 0.1773, 0.9492], ["O", 0.5765, 0.2099, 0.7951], ["O", 0.1683, 0.4901, 0.8167], ["Si", 0.3404, 0.029, 0.6866], ["O", 0.303, 0.7841, 0.7468], ["Si", 0.1512, 0.644, 0.7453], ["O", 0.1168, 0.5158, 0.9217], ["O", 0.5574, 0.4964, 0.9618], ["Si", 0.7409, 0.7323, 0.7809], ["Si", 0.0026, 0.7818, 0.8064], ["O", 0.1032, 0.3214, 0.6629], ["Si", 0.9534, 0.4604, 0.9309], ["O", 0.6189, 0.2967, 0.9643], ["Si", 0.2547, 0.4372, 0.7286], ["O", 0.3454, 0.2235, 0.9642], ["N", 0.0929, 0.313, 0.8603], ["Si", 0.1308, 0.7227, 0.8536], ["O", 0.6765, 0.6395, 0.6631], ["O", 0.1707, 0.2678, 0.7251], ["O", 0.1879, 0.3178, 0.6132], ["Nb", 0.4853, 0.9418, 0.9265], ["O", 0.0552, 0.5111, 0.6146], ["O", 0.6229, 0.7658, 0.9631], ["Si", 0.353, 0.2419, 0.8965], ["Si", 0.5379, 0.4708, 0.743], ["O", 0.7762, 0.0927, 0.6135], ["Nb", 0.8624, 0.6753, 0.8964], ["O", 0.0019, 0.445, 0.6895], ["O", 0.8514, 0.297, 0.9232], ["O", 0.7926, 0.8775, 0.7064], ["O", 0.2767, 0.4978, 0.6969], ["O", 0.7953, 0.5099, 0.695], ["Si", 0.4726, 0.239, 0.6442], ["O", 0.6355, 0.5916, 0.764], ["O", 0.3629, 0.7569, 0.9183], ["Si", 0.2805, 0.5938, 0.9303], ["O", 0.9733, 0.8394, 0.9183], ["Si", 0.9613, 0.5662, 0.6944], ["N", 0.1309, 0.7888, 0.6228], ["O", 0.8422, 0.0164, 0.6605], ["N", 0.7888, 0.1917, 0.8599], ["O", 0.3933, 0.9415, 0.7036], ["O", 0.0099, 0.7251, 0.872], ["Si", 0.8223, 0.9926, 0.628], ["Nb", 0.8877, 0.1128, 0.7766], ["Si", 0.6567, 0.5076, 0.6829], ["O", 0.6772, 0.6518, 0.9172], ["O", 0.7133, 0.8265, 0.6189], ["O", 0.5159, 0.109, 0.8461], ["O", 0.3113, 0.1396, 0.7041], ["Nb", 0.7017, 0.1998, 0.8249], ["O", 0.3804, 0.5414, 0.9159], ["Nb", 0.9238, 0.1501, 0.8687], ["O", 0.1453, 0.5921, 0.8631], ["Si", 0.1893, 0.4812, 0.8499], ["O", 0.9318, 0.1224, 0.9092], ["O", 0.6736, 0.0132, 0.9218], ["Si", 0.6757, 0.6554, 0.6299], ["Si", 0.7874, 0.805, 0.8404], ["O", 0.1566, 0.2986, 0.9621], ["O", 0.4852, 0.2923, 0.9186], ["O", 0.2132, 0.6099, 0.6573], ["Si", 0.0052, 0.8497, 0.9505], ["O", 0.0577, 0.6555, 0.72], ["N", 0.8404, 0.3894, 0.8188], ["Si", 0.8323, 0.1455, 0.93], ["O", 0.0579, 0.072, 0.6895], ["O", 0.8352, 0.723, 0.9637], ["Nb", 0.4888, 0.5697, 0.8814], ["O", 0.2199, 0.1971, 0.917], ["O", 0.5728, 0.5039, 0.7099], ["Si", 0.1775, 0.6573, 0.6279], ["O", 0.6913, 0.7433, 0.8127], ["N", 0.3699, 0.5734, 0.858], ["O", 0.1764, 0.5114, 0.7421], ["N", 0.7719, 0.8764, 0.7639], ["O", 0.4754, 0.0584, 0.7512], ["O", 0.9871, 0.0412, 0.6173], ["N", 0.5015, 0.2254, 0.6102], ["Si", 0.1505, 0.4757, 0.677], ["O", 0.828, 0.0946, 0.7378], ["O", 0.1945, 0.9263, 0.6716], ["O", 0.5365, 0.327, 0.7496]]}, "definitions": "The barrier for holes is the channel's valence edge less the insulator's, and that for electrons is the insulator's conduction edge less the channel's. By our own rule, the glass's valence edge passes over one filled level for every 20 anions, which in oxides usually puts it 0.2 to 0.7 eV under the highest, and with nitrogen can put it further. Its conduction edge passes over up to as many empty levels that are spread over fewer than ten atoms.", "run_times": ["r²SCAN and HSE06 on the channel's crystal (4 atoms): 11 s on 16 vCPUs (Intel Xeon).", "melt, quench and vibrations of the glass with PET-MAD, 6 runs (120 atoms): 1,281 to 1,448 s each on 4 vCPUs (Intel Xeon).", "r²SCAN relaxation of the glass in the DFT code, 6 runs (120 atoms): 197 to 695 s each on 16 vCPUs (AMD EPYC, Intel Xeon).", "levels of the glass in the DFT code, once with HSE06 and twice with dielectric-dependent PBE0, 6 runs (120 atoms): 261 to 996 s each on 16 vCPUs (AMD EPYC, Intel Xeon).", "melt and quench of the insulator on the channel with PET-MAD, 10 runs (296 atoms): 932 to 1,786 s each on 16 vCPUs (AMD EPYC, Intel Xeon).", "r²SCAN relaxation of the stack in the DFT code, 10 runs (386 atoms): 459 to 1,444 s each on 16 vCPUs (AMD EPYC, Intel Xeon)."]}